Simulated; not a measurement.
{"formula": "WSe2", "space_group": "P6_3/mmc", "property": "an insulator's quasiparticle gap, as photoemission measures it", "method": {"name": "G₀W₀, starting from the crystal as relaxed in r²SCAN+rVV10", "program": "dft", "settings": {"start": "PBE"}, "as_run": ["G₀W₀ from PBE, by the DFT code, on the structure that r²SCAN+rVV10 relaxed in the DFT code, with the screening's full dependence on frequency and without spin–orbit coupling or phonons."], "by_quantity": ["band gap, least direct gap: G₀W₀ from PBE"], "in_general": "One step of many-body perturbation theory corrects a starting functional's band edges for screened exchange and correlation. Excitons, phonons and spin–orbit coupling, which usually lower absorption edges, are left out. Started from r²SCAN it averaged 0.1 eV above 24 simple solids' measured gaps, and started from HSE06 0.3, scattering by 0.2. From r²SCAN, shallow filled d levels left gaps too narrow, by 1.4 eV in CuCl and 0.5 in ZnO, probably partly because our basis is incomplete. The DFT code calculates the quasiparticle levels. Our own scripts extrapolate them in plane waves and k-points, interpolate the corrections onto the crystal's denser bands, and for heavy atoms may estimate spin–orbit coupling from its effect in r²SCAN.", "caveats": ["One step of GW depends on its start. From PBE it usually leaves gaps too narrow, most with shallow filled d levels, or where it more than doubles PBE's gap."]}, "notes": ["G₀W₀ from PBE, by the DFT code, on the structure that r²SCAN+rVV10 relaxed in the DFT code, with the screening's full dependence on frequency and without spin–orbit coupling or phonons."], "caution": "Some of these results are doubtful; see the notes after them.", "structure": {"cell": {"a": 3.3, "c": 13.149}, "sites": [["W", "2c", "1/3", "2/3", 0.25], ["Se", "4f", "1/3", "2/3", 0.6233]], "relaxed_in": "r²SCAN+rVV10", "starting_structure": "a measured one from the Crystallography Open Database"}, "values": {"band_gap_by_G₀W₀_from_PBE_in_eV": 1.39, "least_direct_gap_by_G₀W₀_from_PBE_in_eV": 1.87, "excess_of_the_least_direct_gap_over_the_band_gap_by_G₀W₀_from_PBE_in_eV": 0.48}, "notes_on_the_results": {"notes": ["Band gap by G₀W₀: 1.39 eV, indirect, from Γ to a point near k = (0.18, 0.18, 0). The least direct gap is 1.87 eV, at K. Here k is in the reciprocal axes of the conventional cell.", "In PBE, G₀W₀'s two edge states lie 1.02 eV apart. With bare exact exchange in place of PBE's exchange and correlation they would lie 5.3 eV apart, so screening takes back 3.9 eV. The quasiparticles' weights Z are 0.75 at the top and 0.77 at the bottom.", "Convergence: 243 k-points, with the screening and the empty bands cut off at 100 eV, give an unconverged 1.30 eV. Extrapolating the mesh, from 98 and 243 points, changes that by 0.00 eV. Extrapolating the basis, by runs with harder PAW files and cutoffs of up to 260 eV on a coarser mesh, and by a remainder that is fitted to higher cutoffs in small cells, changes it by +0.10 eV. An edge lies between the mesh's points, where the correction is interpolated. The numerical error is about ±0.07 eV, mostly from the basis.", "Spin–orbit coupling narrows r²SCAN's gap by 0.08 eV."], "on_the_method": {"caveats": ["An edge lies between the mesh's points, where the correction is interpolated. The numerical error is about ±0.07 eV, mostly from the basis."], "uncertainty_of_the_calculation": {"band gap": "0.07 eV"}}}, "run_times": {"this_calculation": ["G₀W₀@PBE quasiparticle energies with their ground state, 5 runs (6 atoms): from 11 s (9 k-points, 328 bands, 100 eV screening cutoff) to 7.7 min (98 k-points, 328 bands, 100 eV screening cutoff) on 4 vCPUs (Intel Xeon), summing to 14 min.", "G₀W₀@PBE quasiparticle energies with their ground state (6 atoms, 243 k-points, 328 bands, 100 eV screening cutoff): 11 min on 16 vCPUs (Intel Xeon).", "r²SCAN+rVV10 single point with band energies (6 atoms, 98 k-points, bands at 37 k-points): 14 s on 4 vCPUs (Intel Xeon).", "r²SCAN single point, 2 runs (6 atoms): 4 s (363 k-points) and 6 s (98 k-points) on 4 vCPUs.", "r²SCAN single point with band energies, 3 runs (6 atoms, 98 k-points): from 4 s (bands at 27 k-points) to 9 s (bands at 70 k-points) on 4 vCPUs, summing to 17 s.", "r²SCAN+SOC single point with band energies (6 atoms, 98 k-points, with a search for the band edges over many further k-points): 5 s on 16 vCPUs (AMD EPYC).", "Together these used 4.0 vCPU-hours."]}}